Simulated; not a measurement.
{"formula": "La3AgIn3", "space_group": "C2/m", "property": "electric field gradients and quadrupole couplings", "method": {"name": "r²SCAN", "program": "dft", "known_error": "In our tests on 74 crystals, 83 quadrupole couplings of various elements lay typically 10% from the measured ones, and within 25% four times in five, though small ones can be far off."}, "notes": ["The gradients are for atoms at rest. Vzz is the tensor's principal value of largest size. A coupling is the size of eQVzz/h, for the isotope's tabulated quadrupole moment Q (Stone, IAEA, INDC(NDS)-0833, 2021). A site's number counts its element's sites in the structure's order.", "Spin–orbit coupling is left out, which can move the gradients at and beside In. In our tests it moved some heavy elements' by next to nothing, and Bi's in Bi₂Se₃ by over half.", "At La1, La2, La3 and Ag, a coarser mesh of k-points may change the gradient by up to a quarter, or by 0.04 × 10²¹ V/m² where it is small."], "caution": "Some of these results are doubtful; see the notes after them.", "structure": {"cell": {"a": 11.621, "b": 4.868, "c": 15.997, "beta": 110.11}, "sites": [["La", "4i", 0.0479, 0, 0.3864], ["La", "4i", 0.0988, 0, 0.9217], ["La", "4i", 0.2386, 0, 0.2301], ["Ag", "4i", 0.252, 0, 0.6078], ["In", "4i", 0.368, 0, 0.4548], ["In", "4i", 0.3863, 0, 0.9234], ["In", "4i", 0.47, 0, 0.767]], "relaxed_in": "r²SCAN", "starting_structure": "a calculated one from the Alexandria database"}, "values": {"sites": {"La1": {"Vzz_1e21_V_per_m2": 7.11, "asymmetry": 0.4, "isotope": "139La", "quadrupole_coupling_size_MHz": 35.4, "highest_NQR_line_MHz": 7.47}, "La2": {"Vzz_1e21_V_per_m2": 3.74, "asymmetry": 0.68, "isotope": "139La", "quadrupole_coupling_size_MHz": 18.6, "highest_NQR_line_MHz": 3.8}, "La3": {"Vzz_1e21_V_per_m2": -5.85, "asymmetry": 0.18, "isotope": "139La", "quadrupole_coupling_size_MHz": 29.1, "highest_NQR_line_MHz": 6.22}, "Ag": {"Vzz_1e21_V_per_m2": 6.4, "asymmetry": 0.15}, "In1": {"Vzz_1e21_V_per_m2": 7.6, "asymmetry": 0.18, "Vzz_axis": "at 80° to its shortest bond (to Ag)", "isotope": "115In", "quadrupole_coupling_size_MHz": 142, "highest_NQR_line_MHz": 23.6}, "In2": {"Vzz_1e21_V_per_m2": -6.82, "asymmetry": 0.76, "Vzz_axis": "along b", "isotope": "115In", "quadrupole_coupling_size_MHz": 127, "highest_NQR_line_MHz": 20.2}, "In3": {"Vzz_1e21_V_per_m2": 7.13, "asymmetry": 0.92, "Vzz_axis": "towards a neighbouring In", "isotope": "115In", "quadrupole_coupling_size_MHz": 133, "highest_NQR_line_MHz": 20.6}}}, "ground_state": {"method": "r²SCAN", "program": "dft", "energy_above_hull_meV_per_atom": 33, "magnetic_order": "none"}, "notes_on_the_results": {"notes": ["By Löwdin's projections, In1's p orbital along the axis of Vzz holds 0.79 electrons, and the two across it 0.87 each on average; In2's p orbital along the axis of Vzz holds 0.91 electrons, and the two across it 0.77 each on average; In3's p orbital along the axis of Vzz holds 0.74 electrons, and the two across it 0.90 each on average. These counts move charge from anions to cations, so they compare only between sites with like neighbours, and to about 0.03 electron. In our tests an imbalance of under 0.2 electron followed the gradient poorly.", "Where the asymmetry is near 1, Vzz's sign and axis say little."]}, "run_times": {"this_property": ["r²SCAN single point with electric field gradients, 2 runs (14 atoms): 24 s (240 k-points) and 44 s (540 k-points) on 16 vCPUs (AMD EPYC).", "r²SCAN single point (14 atoms, 240 k-points): 32 s on 16 vCPUs (AMD EPYC).", "Together these used 27 vCPU-minutes."]}}